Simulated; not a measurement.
{"property": "capture of carriers at a defect's level", "host": "monoclinic ZrO₂", "formula": "ZrO2", "space_group": "P2_1/c", "defect": "Tc on a site of Zr", "symbol": "Tc_Zr", "level": "(-2/-3)", "series": ["Capture at the levels of Tc_Zr in monoclinic ZrO₂", "Capture at the (-2/-3) level of Tc_Zr in monoclinic ZrO₂, alone and with a neighbouring defect", "Capture at the (-2/-3) level of defects on a site of Zr in monoclinic ZrO₂", "Capture at the (-2/-3) level of Tc on a cation's site, in several hosts"], "method": "Every value is calculated by DFT, and not measured, in our plane-wave PAW DFT code. Each is under its method's name: the screened hybrid HSE06; DD-r²SCAN, which is r²SCAN with a share of 1/ε∞ = 0.206 of unscreened exact exchange; the middle-range hybrid HISS; or plain r²SCAN, whose gap is too narrow. The cell has 144 sites, on r²SCAN's lattice, with one mean-value k-point and smooth cutoffs centred on 510 eV (HSE06 and HISS) and 540 eV (DD-r²SCAN and r²SCAN). Each charge's start came from a search of many sites, shapes and spins in r²SCAN and HSE06. HSE06 relaxed those starts. To find two states that a downhill path joins, one charge's structure is then given the other charge and relaxed. Each method relaxed both states at those spins, and followed each along the line through the minima, with closed shells kept unpolarised. Lower electronic states were searched for at both minima's structures, and not at the other points. The points take a looser SCF tolerance than the default, which moved a test's energy by under 0.2 meV. Where the carrier leaves its orbital on the defect, the difference of the two curves is extended as a straight line. Levels have Kumagai and Oba's correction (Phys. Rev. B 89, 195205), and count from that method's own band edges. The ions beyond the cell are added, as a second vibration that a point charge displaces, to the relaxation energies, Huang–Rhys factors, light, barriers and cross-sections. Cross-sections follow Alkauskas, Yan and Van de Walle (Phys. Rev. B 90, 075202), on each method's anharmonic curves. All take HSE06's electron–phonon coupling with the bands within 26 meV of the edge, uncorrected for the cell's charge, and a point charge's Sommerfeld factor at HSE06's harmonic mean mass. That analysis is by our own code. There is no spin–orbit coupling, dispersion term, vibrational entropy or narrowing of the gap by vibrations.", "lab_check": {"result": "This kind missed most of the marks that were set before it was compared with measurements. Only its levels passed. The figures are HSE06's, mostly for Si, Ge and GaN, and no gate oxide or silicon nitride was checked.", "levels": "Passed in HSE06 and DD-r²SCAN, and missed in the other two. 55 of 57 were found, and missed by 0.13 eV on average (10% of the gap), and by up to 0.67. DD-r²SCAN's missed by 0.13, HISS's by 0.18 and r²SCAN's by 0.28. Differences within a host missed by 0.14 eV, which is 90% of their mean size, though those over 0.2 eV had the right sign in 93% of pairs. The only three in oxides (Ga₂O₃ and ZnO) were all about 0.4 eV too shallow (34 to 71% of their depth). HSE06's gaps of GaN and AlN are 8% too narrow, and the other hybrids' 5 to 16% too wide. Oxides' gaps may be further off.", "relaxation_energies": "Missed. 20 were too large by 0.17 eV on average (53% of the measured mean), as an offset and not a factor, and the other hybrids' were larger still. In GaN about 0.07 eV of that comes from how the measured ones are defined. Changes within a host were good to 28%, and those over 0.1 eV had the right sign in 96% of pairs. Ten phonon energies were 37% too low, largely as they leave out the ions beyond the cell.", "light": "Missed. All 16 energies were too low, by 0.45 eV on average (17%; DD-r²SCAN's missed by 12% and HISS's by 11%) and by up to 1.3 in ZnO, though changes over 0.2 eV within a host all had the right sign. Ten widths in GaN were within 11% on average, but their order was unreliable.", "cross_sections": "Missed badly. 30 of 44 got a value. The 16 that release under three times their relaxation energy were off by a median factor of 10, and by up to 10⁵. The other 14 were off by a median factor of about 6,000, and by up to 10¹⁰ or more, nearly all too low, as were all 7 at attractive centres.", "barriers": "Missed. The cross-sections' own had a value for only 11, which missed by 0.02 eV on average, or as much as their size. Of the 16 classical barriers on the curves, 8 were under 0.1 eV, and the rest were 0.12 to 2.3 eV. So a high barrier or a small cross-section here doesn't show that the real capture is slow."}, "known_error": "A random sample, of 69 levels of 25 defects, was repeated in HSE06 in a cell about twice as large, at one k-point. In gaps over 2 eV the levels moved by 0.3% of the gap on average, the relaxation energies by 1.5% of their mean and the barriers by 5% of theirs. In narrower gaps those were 1.3%, 7% and 27%, the last mostly in a few cases. Cross-sections typically moved under twofold, but at worst by over 10⁵ (in Ge). By the later, fuller set of those repeats, about one in nine distances between the minima, and one in seven Huang–Rhys factors, moved by 10% or more. Searching 26 crossings in all coordinates changed their barriers by about 20% of their mean, and lowered 5 by over 0.1 eV. In a small cell, VASP's HSE06 repeated 172 sums of the two relaxation energies to 0.3% of their mean in the wider gaps, and to 0.5% in the narrower. In one more it ended in another electronic state, and was 55% higher. A barrier that rests on an extended curve is rough. Searching 47 defects again, with three times the random moves, found a state that was over 0.1 eV lower at 5 of their 154 stable charges (3%), all in oxides.", "definitions": "Q is the mass-weighted distance along the straight line from the higher charge's minimum (x = 0) to the lower's (x = 1). A charge's relaxation energy is its energy at the other's structure above its own minimum. Its phonon energy is from the cell's curvature along Q about that minimum, and its Huang–Rhys factor counts the phonons in its relaxation. A barrier on the curves is the least classical energy at which the two states meet, with the carrier at its band's edge. Tunnelling or a crossing off the line can make a real activation energy far lower, and a repulsive centre's field adds to it. Marcus's is (released − λ)²/4λ, for the mean relaxation energy λ, where the two are within twofold. A capture is inverted if it releases more than the final charge's relaxation energy. Light's energies are vertical ones, between the level and that band's edge. They're given where they lie in the gap and both charges keep the carrier on the defect, and don't show that it glows. A width is at half height, for a Gaussian. It takes one vibration along the line for all those in the cell, and so is narrower than they would give wherever soft and stiff ones both take part. A cross-section is for direct capture by many phonons alone, into one final structure, and is the coefficient over √(3kT/m), with the density-of-states mass. It leaves out capture through excited or hydrogen-like states, other vibrations, Auger capture and light, so a real one can be far larger. The carrier is taken to be in its band, though many oxides trap holes by themselves. A host's atom between the sites, with an empty site beside it, has sometimes just swung aside by about 1 Å, with its bonds whole. A small v is a vacancy.", "notes_with_values_in_HSE06_unless_they_name_another_method": ["In this host HSE06 traps a hole with no defect, about 0.18 eV from its band's edge. So a defect binds one only by as much as its level is deeper than that.", "Some of these results are doubtful; see the notes after them."], "band_gap_eV": {"HSE06": 5.29, "DD-r²SCAN": 6.01, "HISS": 6.14, "r²SCAN": 4.15}, "level_above_valence_band_eV": {"HSE06": 4.99, "DD-r²SCAN": 5.45, "HISS": 5.98, "r²SCAN": 4.26}, "distance_between_the_minima_u½Å": {"HSE06": 9.53, "DD-r²SCAN": 9.42, "HISS": 9.61, "r²SCAN": 9.04}, "longest_move_of_an_atom_Å": {"HSE06": 0.9, "DD-r²SCAN": 0.89, "HISS": 0.91, "r²SCAN": 0.85}, "part_of_each_relaxation_energy_from_ions_beyond_the_cell_eV": 0.27, "states": [{"charge": -2, "net_spin_μB": 1, "structure_in_HSE06": "One Tc lies on a 7-fold site of Zr, with 6 O at 2.07 to 2.34 Å.", "relaxation_energy_eV": {"HSE06": 1.78, "DD-r²SCAN": 1.84, "HISS": 2.11, "r²SCAN": 1.67}, "phonon_energy_meV": {"HSE06": 25, "DD-r²SCAN": 25, "HISS": 26, "r²SCAN": 24}, "Huang_Rhys_factor": {"HSE06": 64.0, "DD-r²SCAN": 67.0, "HISS": 75.0, "r²SCAN": 61.0}}, {"charge": -3, "net_spin_μB": 2, "structure_in_HSE06": "One Tc lies 0.87 Å from a 7-fold site of Zr, with 4 O at 1.98 to 2.13 Å and 2 Zr at 2.71 to 2.75 Å.", "relaxation_is_a_rough_one_from_an_extended_curve_in": "HSE06, DD-r²SCAN and r²SCAN", "relaxation_energy_eV": {"HSE06": 2.24, "DD-r²SCAN": 2.28, "HISS": 1.57, "r²SCAN": 1.97}, "phonon_energy_meV": {"HSE06": 26, "DD-r²SCAN": 26, "HISS": 26, "r²SCAN": 25}, "Huang_Rhys_factor": {"HSE06": 80.0, "DD-r²SCAN": 80.0, "HISS": 53.0, "r²SCAN": 70.0}}], "electron_capture": {"reaction": "Tc_Zr(-2) + e⁻ → Tc_Zr(-3)", "centre": "repulsive", "energy_released_eV": {"HSE06": 0.3, "DD-r²SCAN": 0.56, "HISS": 0.16, "r²SCAN": -0.11}, "Marcus's_barrier_eV": {"HSE06": 0.36, "DD-r²SCAN": 0.27, "HISS": 0.38, "r²SCAN": 0.51}, "absorbed_light_that_frees_the_carrier_eV": {"HSE06": 2.08, "DD-r²SCAN": 2.4, "HISS": 2.27, "r²SCAN": 1.56}, "doubts_on_the_cross_section": "The coupling along the line is very weak, as it is where symmetry forbids it, so other vibrations, or a band just past the edge, may carry the capture.", "direct_multiphonon_cross_section_at_300_K_cm²": {"HSE06": "under 1e-24", "DD-r²SCAN": "under 1e-24", "HISS": "under 1e-24", "r²SCAN": "under 1e-24"}, "in_HSE06": {"coupling_eV_per_u½Å": 0.0001, "coupling_taken_at": "Tc_Zr(-3)", "Sommerfeld_factor_at_300_K": 0.00028}}, "hole_capture": {"reaction": "Tc_Zr(-3) + h⁺ → Tc_Zr(-2)", "centre": "attractive", "energy_released_eV": {"HSE06": 4.99, "DD-r²SCAN": 5.45, "HISS": 5.98, "r²SCAN": 4.26}, "barrier_rests_on_an_extended_curve_in": "HISS", "barrier_on_the_curves_eV": {"HSE06": "not found, as too few points count", "DD-r²SCAN": "not found, as too few points count", "HISS": "over 2.5", "r²SCAN": "not found, as too few points count"}, "Marcus's_barrier_eV": {"HSE06": 1.11, "DD-r²SCAN": 1.4, "HISS": 2.33, "r²SCAN": 0.82}, "emitted_light_eV": {"HSE06": 3.21, "DD-r²SCAN": 3.61, "HISS": 3.87, "r²SCAN": 2.6}, "its_width_at_0_K_eV": {"HSE06": 0.42, "DD-r²SCAN": 0.42, "HISS": 0.42, "r²SCAN": 0.42}, "doubts_on_the_cross_section": "An attractive centre often captures much faster through its hydrogen-like states.", "direct_multiphonon_cross_section_at_300_K_cm²": {"HISS": "under 1e-24"}, "in_HSE06": {"coupling_eV_per_u½Å": 0.0083, "coupling_taken_at": "Tc_Zr(-3)", "Sommerfeld_factor_at_300_K": 39.0}}, "agreement_between_methods": {"the_level_lies": {"in the gap's upper half": "HSE06, DD-r²SCAN and HISS", "outside the gap": "r²SCAN"}, "the_electron's_capture_is": {"not inverted": "HSE06, DD-r²SCAN, HISS and r²SCAN"}, "the_hole's_capture_is": {"inverted": "HSE06, DD-r²SCAN, HISS and r²SCAN"}, "range_of_λ_among_the_hybrids_as_percent_of_its_mean": 11}, "atoms_in_HSE06": {"orbital_that_takes_the_carrier": "By Löwdin's projections at x = 0.5 and one k-point, which can make like atoms differ, it has 71% on Tc1 (mostly d), and 1% on the half of the atoms that is furthest from the defect.", "bonds_and_near_distances_that_change_most_Å_from_-2_to_-3": ["Zr2–Tc1 3.488 → 2.708", "O2–Tc1 2.081 → 2.855", "O4–Tc1 2.193 → 2.964", "O6–Tc1 2.339 → 3.059", "O7–Tc1 2.703 → 2.130", "Zr1–Tc1 3.292 → 2.753"], "columns": "atom | place at x = 0, in Å from the defect's middle | move to x = 1, in Å | moments at x = 0 and 1, in μB | Bader charges likewise", "nearest_atoms": ["Tc1 | 0.00 0.00 0.00 | 0.18 -0.88 0.06 | 0.88 1.82 | 1.37 1.03", "O1 | -0.78 -0.77 -1.75 | 0.02 0.04 0.01 | 0.02 0.04 | -1.28 -1.28", "O2 | -1.77 1.08 -0.07 | -0.06 0.05 -0.05 | 0.02 0.01 | -1.28 -1.26", "O3 | -1.17 -1.58 0.96 | -0.20 0.05 0.14 | 0.00 0.09 | -1.29 -1.28", "O4 | 1.12 1.58 -1.02 | 0.13 0.05 -0.06 | 0.01 0.03 | -1.35 -1.34", "O5 | 1.71 -1.23 -0.82 | 0.23 -0.01 -0.14 | 0.01 0.05 | -1.37 -1.33", "O6 | 0.69 1.44 1.71 | 0.08 0.14 0.07 | 0.01 0.01 | -1.36 -1.33", "O7 | 1.28 -1.24 2.03 | -0.14 0.10 -0.09 | 0.03 0.03 | -1.36 -1.35", "Zr1 | 0.44 -2.24 -2.38 | 0.02 0.01 0.04 | 0.00 -0.07 | 2.71 2.54", "Zr2 | 2.20 -2.63 0.66 | -0.03 0.00 -0.02 | 0.00 -0.07 | 2.73 2.53"]}, "curves_in_HSE06": {"columns": "x | Q in u½Å | the cell's energy in eV above its own minimum, of Tc_Zr(-2) | of Tc_Zr(-3). Brackets mark a point that the curve leaves out, as one charge's electrons are changing their state there or before it, and a dash one that wasn't obtained.", "points": ["-0.55 | -5.23 | 2.712 | (3.328)", "-0.39 | -3.74 | 1.353 | (1.980)", "-0.27 | -2.55 | 0.619 | (1.253)", "-0.16 | -1.56 | 0.215 | (0.853)", "0.00 | 0.00 | 0.000 | (0.645)", "0.12 | 1.19 | 0.090 | (0.741)", "0.25 | 2.38 | 0.292 | (0.950)", "0.38 | 3.58 | 0.523 | 1.280", "0.50 | 4.77 | 0.734 | 1.051", "0.62 | 5.96 | 0.899 | 0.725", "0.75 | 7.15 | 1.032 | 0.374", "0.88 | 8.34 | 1.216 | 0.105", "1.00 | 9.53 | 1.511 | 0.000", "1.15 | 10.95 | 2.098 | 0.177", "1.27 | 12.11 | 2.814 | 0.618", "1.40 | 13.33 | (3.799) | 1.407", "1.53 | 14.62 | – | 2.592"]}, "host_crystal": {"primitive_cell_Å": ["5.1534 0.0000 -0.0098", "0.0000 5.2249 0.0000", "-0.8617 0.0000 5.2606"], "supercell_matrix": [[-1, -2, -1], [1, -2, 1], [-2, 1, 1]], "nearest_image_Å": 12.5, "means_over_directions_in_r²SCAN": {"optical_permittivity": 4.86, "static_permittivity": 20.1, "mean_longitudinal_optical_phonon_meV": 87}, "masses_of_one_band_and_valley_in_HSE06": {"electron": {"density_of_states": 3.1, "harmonic_mean": 1.4}, "hole": {"density_of_states": 3.3, "harmonic_mean": 2.6}}}, "notes_on_the_results": {"notes_with_values_in_HSE06_unless_they_name_another_method": ["In the search for starts Tc_Zr(-2) had another spin within 0.1 eV, so its spin is undecided.", "At the other charge's structure Tc_Zr(-2) has a lower electronic state than the one whose values are given: by 0.28 eV in HSE06 (net spin 3 μB), 0.31 eV in DD-r²SCAN (net spin 3 μB), 0.36 eV in HISS (net spin 3 μB) and 0.16 eV in r²SCAN (net spin 3 μB).", "Tc_Zr(-3) is never the lowest charge (a negative U), by at least 0.01 eV: -2 and -5 are equal at 4.98 eV from the valence band's edge.", "In the search for starts Tc_Zr(-3) had another spin within 0.1 eV, so its spin is undecided.", "In r²SCAN the search's lowest Tc_Zr(-3) had a net spin of 0 μB, but that method's values here are at HSE06's spin.", "At the other charge's structure Tc_Zr(-3) has a lower electronic state than the one whose values are given: by 0.76 eV in HISS (net spin 0 μB).", "In HSE06, DD-r²SCAN, HISS and r²SCAN an atom moves by over 0.6 Å, so one straight vibration describes the change only roughly.", "In HISS the carrier changes its orbital on the defect between the minima. The curves keep to one orbital, so barriers beyond that change are less sure.", "In r²SCAN the level lies outside the gap, so one of the two charges would give up its carrier to a band."]}, "run_times": ["HSE06 relaxation and search for lower electronic states in our DFT code, 3 runs (144 atoms): 40 to 67 s each on one H100.", "HSE06 in our DFT code: both charges' relaxations, the points of both curves, and the searches for lower electronic states (144 atoms): 417 s on one H100.", "HSE06 relaxation of the perfect supercell, and band edges in the primitive cell, in our DFT code (144 atoms): 16 s on one H200.", "HSE06 electron–phonon couplings with the band edges in our DFT code (144 atoms): 97 s on one H100.", "DD-r²SCAN in our DFT code: both charges' relaxations, the points of both curves, and the searches for lower electronic states (144 atoms): 592 s on one H100.", "DD-r²SCAN relaxation of the perfect supercell, and band edges in the primitive cell, in our DFT code (144 atoms): 24 s on one H200.", "HISS in our DFT code: both charges' relaxations, the points of both curves, and the searches for lower electronic states (144 atoms): 521 s on one H100.", "HISS relaxation of the perfect supercell, and band edges in the primitive cell, in our DFT code (144 atoms): 33 s on one H200.", "r²SCAN in our DFT code: both charges' relaxations, the points of both curves, and the searches for lower electronic states (144 atoms): 1,614 s on 32 vCPUs (AMD EPYC).", "r²SCAN relaxation of the perfect supercell, and band edges in the primitive cell, in our DFT code (144 atoms): 12 s on 32 vCPUs (AMD EPYC)."]}